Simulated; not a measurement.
{"formula": "Cu2SnS3", "space_group": "Cc", "property": "relaxed structure and ground state", "method": {"name": "AM05", "program": "VASP 6.6.1", "in_general": "The crystal is relaxed with density functional theory in VASP, a plane-wave PAW code, using AM05, a GGA functional, with spin. DFT starts from a learned potential's guess (PET-MAD or PET-OMat) where that lies near the starting structure, and from the starting structure too where the guess goes far. A few collinear magnetic orders are tried wherever a moment survives, and the relaxation keeps the starting symmetry unless such an order lowers it. All this is at 0 K, for perfectly ordered crystals, without zero-point energy, spin–orbit coupling, a Hubbard U or long-range dispersion forces. VASP gives the energies, forces and stresses, and our own optimiser moves the atoms and the cell, with the stress corrected for the finite cutoff."}, "structure": {"cell": {"a": 6.604, "b": 11.439, "c": 6.632, "beta": 109.65}, "sites": [["Cu", "4a", 0, 0.0814, 0], ["Cu", "4a", 0.0095, 0.2482, 0.4994], ["Sn", "4a", 0.0208, 0.407, 0.0175], ["S", "4a", 0.3688, 0.0922, 0.115], ["S", "4a", 0.3745, 0.2625, 0.6364], ["S", "4a", 0.4092, 0.4153, 0.1366]], "relaxed_in": "AM05", "starting_structure": "a measured one from the Crystallography Open Database", "before_relaxation": {"space_group": "Cc", "cell": {"a": 6.656, "b": 11.525, "c": 6.658, "beta": 109.51}, "sites": [["Cu", "4a", 0, 0.0832, 0], ["Cu", "4a", 0.0045, 0.2475, 0.4996], ["Sn", "4a", 0.007, 0.4147, 0.0023], ["S", "4a", 0.3563, 0.0905, 0.0967], ["S", "4a", 0.3751, 0.2679, 0.6327], ["S", "4a", 0.4043, 0.4104, 0.1094]]}}, "values": {"volume_Å3_per_atom": 19.66, "density_g_per_cm3": 4.81, "band_gap_eV": 0.0, "magnetic_order": "none"}, "measured": ["Measured at an unlisted temperature: a = 6.656 Å, b = 11.525 Å, c = 6.658 Å and β = 109.51° (Kumar et al., Journal of Materials Chemistry A, 2021; COD 7246217). The relaxed volume is 2.0% smaller. In the measured cell, the relaxed fractional coordinates put every atom within 0.13 Å of its measured place."], "notes_on_the_results": {"notes": ["Relaxed Cu₂SnS₃: space group Cc, 12 atoms in the primitive cell, 19.66 Å³ per atom, 4.81 g/cm³", "Neighbours: Cu1 has 4 S (1 at 2.27, 2 at 2.28 and 1 at 2.30 Å) [CuS₄ tetrahedron, angles 103 to 115°]. Cu2 has 4 S (2 at 2.27, 1 at 2.28 and 1 at 2.29 Å) [CuS₄ tetrahedron, angles 108 to 114°]. Sn has 4 S (1 at 2.41, 1 at 2.42 and 2 at 2.52 Å) [SnS₄ tetrahedron, angles 103 to 115°]. S1 has 2 Cu at 2.29 and 2.30 Å and 2 Sn at 2.52 Å. S2 has 3 Cu (1 at 2.27 and 2 at 2.28 Å) and 1 Sn at 2.41 Å. S3 has 3 Cu (2 at 2.27 and 1 at 2.28 Å) and 1 Sn at 2.42 Å. The shortest Cu–Sn distance is 3.67 Å, Cu–Cu 3.77 Å and Sn–Sn 3.94 Å.", "Elemental S couldn't be calculated in AM05, so there is no formation energy.", "Magnetism: no moments. No lower state came from starting with parallel spins.", "Band gap (AM05): none, or under 0.05 eV, as the valence and conduction bands touch or nearly do. They are at most 0.03 eV apart, and the search goes no further. The density of states at the Fermi level, averaged over about 0.1 eV, is under 0.02 per eV per atom."]}, "run_times": {"this_calculation": ["VASP, AM05 single point, 4 runs (12 atoms): from 60 s (3×3×3 k-mesh, spin-polarised, light settings) to 2.5 min (6×6×6 k-mesh) on 16 vCPUs (AMD EPYC), summing to 7.0 min.", "The learned potential PET-OMat, finite-difference Hessian to precondition DFT's relaxation (12 atoms): 12 s on 4 vCPUs (AMD EPYC).", "VASP, AM05 relaxation (12 atoms, 84 k-points, 3 steps): 2.7 min on 16 vCPUs (AMD EPYC).", "VASP, AM05 single point with band energies (12 atoms, 192 k-points, bands at 676 k-points): 14 min on 16 vCPUs (AMD EPYC).", "Together these used 6.3 vCPU-hours."]}}